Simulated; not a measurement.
{"formula": "NH4CuPO4·H2O", "space_group": "P2_1/c", "property": "orbital make-up of the electronic states", "method": {"name": "r²SCAN+U+rVV10 (U = 3 eV on Cu), with Löwdin's projections of the states", "program": "our DFT code", "known_error": "In our tests on eleven compounds of Cr to Ni, VASP's U, which acts on other orbitals than our DFT code's, gave the d states 1 to 9 points more of the valence edge, in one made the lowest empty state another band's, and moved the d states' centre up by up to 0.4 eV and the anion's p down by up to 0.6 in the five where those were compared, while another choice of orbitals often changes a share by 10 to 60% of itself."}, "notes": ["Our DFT code projects the states on free atoms' orbitals, made orthogonal by Löwdin's method, and our own script averages over energy, so counts and shares are approximate.", "A shell's centre is the mean energy of the middle 80% of its filled states, over all its element's atoms, and its marks are the means around their 10% and 90% points. Its count includes its share of the bonds, so a formally empty shell has one too.", "What a shell has below the lowest energy that is counted, as in the 2s bands of N, O and F, is left out, so its count can be short.", "Energies are from the valence-band top, and states are counted down to −12 eV. A shell may have gaps between its marks, so its centre is a mean and needn't be a level. Weight in a distant band can pull a mark far out, and the centre too.", "The U lowers the filled states of the shell that it acts on and raises the empty ones, so these figures depend on its size.", "The shares of the highest filled and the lowest empty state are means over any states that are degenerate with them. Those within 0.3 eV can differ, since a flatter band nearby can outweigh that state.", "The rest of the states lies in shells that aren't named, such as most elements' outer s, or in no orbital, as between the atoms. Most metals' empty p shells aren't projected on, so their neighbours' counts and shares take in part of that weight.", "The remaining notes are on the crystal's structure and ground state.", "In our tests on ten oxides and oxychlorides of divalent Cu, the gap in r²SCAN with a U missed measured ones by 0.4 eV on average, and was from 1.0 too narrow to 0.4 too wide.", "r²SCAN+U+rVV10 can choose the wrong magnetic order, or give one to a crystal that really has none."], "caution": "The crystal's structure or ground state is in some doubt; see the notes after the results.", "values": {"filled_shells": {"N 2p": {"electrons_per_atom": 4.3, "centre_eV": -6.82, "lower_mark_eV": -7.6, "upper_mark_eV": -3.8}, "H 1s": {"electrons_per_atom": 0.4, "centre_eV": -7.13, "lower_mark_eV": -8.1, "upper_mark_eV": -5.5}, "Cu 3d": {"electrons_per_atom": 9.2, "centre_eV": -3.06, "lower_mark_eV": -5.4, "upper_mark_eV": -1.2}, "P 3p": {"electrons_per_atom": 1.1, "centre_eV": -4.88, "lower_mark_eV": -6.8, "upper_mark_eV": -2.2}, "O 2p": {"electrons_per_atom": 5.1, "centre_eV": -3.04, "lower_mark_eV": -7.0, "upper_mark_eV": -0.5}}, "shares_within_0.3_eV_of_the_valence_band_top_percent": {"O 2p": 83, "Cu 3d": 14, "N 2p": 1, "the rest": 2}, "shares_within_0.3_eV_of_the_conduction_band_bottom_percent": {"Cu 3d": 69, "O 2p": 24, "P 3p": 1, "the rest": 5}, "shares_of_the_highest_filled_state_percent": {"O 2p": 81, "Cu 3d": 15, "N 2p": 1, "the rest": 2}, "shares_of_the_lowest_empty_state_percent": {"Cu 3d": 71, "O 2p": 22, "P 3p": 1, "the rest": 6}, "other_spins_edge_below_the_valence_band_top_eV": 0.06, "other_spins_edge_above_the_conduction_band_bottom_eV": 0.07, "top_and_bottom_have_opposite_spins": true}, "structure": {"cell": {"a": 8.593, "b": 7.478, "c": 7.318, "beta": 94.64}, "sites": [["N", "4e", 0.0297, 0.2294, 0.0309], ["H", "4e", 0.0311, 0.6789, 0.8947], ["H", "4e", 0.0435, 0.6756, 0.5747], ["H", "4e", 0.0714, 0.1265, 0.1176], ["H", "4e", 0.1245, 0.2113, 0.4792], ["H", "4e", 0.2918, 0.0644, 0.6828], ["H", "4e", 0.2902, 0.5651, 0.3519], ["Cu", "4e", 0.4593, 0.1889, 0.9333], ["P", "4e", 0.3113, 0.5469, 0.8304], ["O", "4e", 0.1395, 0.5514, 0.7563], ["O", "4e", 0.27, 0.0608, 0.8146], ["O", "4e", 0.3313, 0.1059, 0.4756], ["O", "4e", 0.3522, 0.7266, 0.9264], ["O", "4e", 0.4193, 0.504, 0.6781]], "relaxed_in": "r²SCAN+U+rVV10 (U = 3 eV on Cu)", "starting_structure": "a calculated one from the Materials Project"}, "ground_state": {"method": "r²SCAN+U+rVV10", "program": "our DFT code", "energy_above_hull_meV_per_atom": 0, "magnetic_order": "ferrimagnetic", "kind_of_order_is_decided_in_this_method": false}, "notes_on_the_results": {"notes": ["The remaining notes are on the crystal's structure and ground state.", "The lowest calculated mixture of competing phases rests on the fitted energy of Cu, with which that metal's compounds are usually off by 0.1 eV for each of its atoms, and seldom by over 0.3. Alloys and other metal-rich compounds of Cu are left out in r²SCAN+U+rVV10, and one of them might lower the mixture.", "The magnetic order is undecided, since the lowest states are too close to rank with confidence.", "The electrons with a U may settle in several states, and this is the lowest that a search found in this cell."]}, "run_times": {"this_property": ["Our DFT code, r²SCAN+U+rVV10 single point with density of states (56 atoms, 48 k-points, 448-point k-mesh for the density of states, spin-polarised): 11 min on 16 vCPUs (AMD EPYC)."]}}